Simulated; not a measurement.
{"series": "Si2H6* → 2 SiH3* on CsCl-type RuSi(110)", "what_changes": "the layer that covers the face", "about": "These values are gathered from the members' own records, and the series may have further members that aren't given here. A pair of members is compared in the methods that have both. The methods disagree on it if two put it in opposite orders, each by more than any stated margin, and it's otherwise too close to tell if one is within that margin. Signs are counted likewise. A percentage is null where the mean size is within the margin. Agreement between methods doesn't show that they're right.", "quantities": [{"quantity": "the top above the free molecule, in eV", "methods_and_checks": ["Plane-wave PAW DFT. rev-vdW-DF2 made the structures and vibrations, from starts that learned potentials proposed, and r²SCAN+rVV10, optB88-vdW and RPBE are single points on those structures. optB88-vdW is close kin to rev-vdW-DF2, so their agreement shows little. RPBE has no dispersion, so it binds large fragments too weakly, to the slab and to each other. A star marks what is adsorbed. Energies are electronic, with no zero-point energy unless they say so. PET-MAD ran with D3 dispersion. A covered cell keeps its whole layer, and no barrier to getting through that is counted. Against 15 barriers of small molecules on Ru, Rh, Ir and NiAl, derived from measurements (three are those of functionals that match molecular beams, one of them RPBE), the mean absolute error was 0.41 eV (46% of the mean size) in rev-vdW-DF2, 0.50 (55%) in r²SCAN+rVV10, 0.35 (39%) in optB88-vdW and 0.16 (18%) in RPBE. On average rev-vdW-DF2 put the 7 from the gas 0.56 eV (77%) too low, the 5 splittings on the surface 0.29 eV (31%) too low and the 3 recombinations 0.28 eV (22%) too high. In rev-vdW-DF2, 29 differences between them of over 0.2 eV (0.87 on average) were 58% off, and 86% had the right sign. So rev-vdW-DF2 missed our pass mark (0.2 eV and 25%, with differences under 50% off and 85% right in sign). RPBE met it. Trends between faces are barely tested. No measured case had a halogen, a precursor or a large ligand, or was on Mo or a silicide. That check is of clean faces. Among spectators only two values were checked, water's binding among O on Ru and CO's barrier to burning among O on Rh (with 0.44 of a layer, against the measured 0.5), and the mean absolute error was 0.18 eV (20% of the mean size) in rev-vdW-DF2, 0.33 (37%) in r²SCAN+rVV10, 0.18 (21%) in optB88-vdW and 0.27 (30%) in RPBE. These are too few for a pass."], "members": [{"member": "none", "rev-vdW-DF2": -1.9, "r²SCAN+rVV10": -2.06, "optB88-vdW": -1.7, "RPBE": -0.84}, {"member": "tmm*, 2 in the cell, or 2.1 a nm² (tmm is trimethylenemethane, C4H6)", "note": "Its own record lists doubts.", "rev-vdW-DF2": -1.8, "r²SCAN+rVV10": -1.94, "optB88-vdW": -1.66, "RPBE": -0.42}, {"member": "PF3*, 3 in the cell, or 3.1 a nm²", "note": "Its own record lists doubts.", "rev-vdW-DF2": -1.24, "r²SCAN+rVV10": -1.48, "optB88-vdW": -1.03, "RPBE": 0.32}, {"member": "CO*, 6 in the cell, or 6.2 a nm²", "note": "Its own record lists doubts.", "rev-vdW-DF2": -0.05, "r²SCAN+rVV10": -0.21, "optB88-vdW": 0.12, "RPBE": 1.6}, {"member": "Cl*, 7 in the cell, or 7.2 a nm²", "note": "Its own record lists doubts. ", "rev-vdW-DF2": -1.11, "r²SCAN+rVV10": -1.19, "optB88-vdW": -0.99, "RPBE": 0.54}, {"member": "Si*, 14 in the cell, or 14.4 a nm²", "note": "Its own record lists doubts.", "rev-vdW-DF2": 0.78, "r²SCAN+rVV10": 0.87, "optB88-vdW": 0.79, "RPBE": 1.52}], "agreement": {"margin": 0.05, "all methods but RPBE": {"on_each_member's_sign": {"agree": 5, "disagree": 1}, "on_each_pair's_order": {"agree": 13, "disagree": 0, "too_close_to_tell": 2}}, "all methods": {"on_each_member's_sign": {"agree": 3, "disagree": 3}, "on_each_pair's_order": {"agree": 12, "disagree": 1, "too_close_to_tell": 2}}, "r²SCAN+rVV10 against rev-vdW-DF2": {"on_each_member's_sign": {"agree": 5, "disagree": 0, "too_close_to_tell": 1}, "on_each_pair's_order": {"agree": 15, "disagree": 0}, "mean_difference": -0.115, "mean_absolute_difference_as_percent_of_the_mean_size": 12.6, "mean_absolute_difference_in_changes_between_members_as_percent_of_their_mean_size": 10.2}, "optB88-vdW against rev-vdW-DF2": {"on_each_member's_sign": {"agree": 5, "disagree": 0, "too_close_to_tell": 1}, "on_each_pair's_order": {"agree": 13, "disagree": 0, "too_close_to_tell": 2}, "mean_difference": 0.142, "mean_absolute_difference_as_percent_of_the_mean_size": 12.4, "mean_absolute_difference_in_changes_between_members_as_percent_of_their_mean_size": 6.8}, "RPBE against rev-vdW-DF2": {"on_each_member's_sign": {"agree": 3, "disagree": 2, "too_close_to_tell": 1}, "on_each_pair's_order": {"agree": 14, "disagree": 1}, "mean_difference": 1.34, "mean_absolute_difference_as_percent_of_the_mean_size": 116.9, "mean_absolute_difference_in_changes_between_members_as_percent_of_their_mean_size": 34.6}}}]}